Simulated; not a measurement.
{"fragment": "CH3C(CH2)NC(CH2)NCH(CH2)CH2", "formula": "C8H12N2", "face": "NiSi(010)", "about": "Part of a network of reactions for the thermal atomic layer deposition of NiSi on itself. The slab was cut from the crystal at rev-vdW-DF2's lattice (a = 5.156, b = 3.364, c = 5.600 Å), and is 6.7 Å thick, with its lowest 40% of atoms held and Ni and Si outermost. In rev-vdW-DF2 its surface energy is 16% above that of the lowest face that was tried, (111), at chemical potentials midway between those of the film's equilibria with its two neighbouring solids. In rev-vdW-DF2's tests of this slab with Cl, CO and an adatom, a finer k-mesh than the energies' moved an energy of adsorption by up to 0.01 eV (0.9%), a wider cell (where the site was the same) by 0.05 eV (3.9%), and more held layers by 0.03 eV (2.3%), where the percentages are of those energies' mean size. Large adsorbates in the wide cell also shift the top atoms sideways, by up to 0.5 Å, which those tests don't cover. ", "method": "Plane-wave PAW DFT. rev-vdW-DF2 made the structures and vibrations, from starts that learned potentials proposed, and r²SCAN+rVV10, optB88-vdW and RPBE are single points on those structures. optB88-vdW is close kin to rev-vdW-DF2, so their agreement shows little, and RPBE has no dispersion, so it binds large fragments too weakly. A star marks what is adsorbed. Each fragment is alone in its cell on a clean face, where a film that grows is crowded and rough. Energies are electronic, with no zero-point energy unless they say so. The slab is Ni60Si60, with its lowest 48 atoms held, in a cell of 1.73 nm² by 25 Å, with a dipole correction. Its k-mesh is 2×2 shifted for structures and 3×3 shifted for energies, which are extrapolated from a Gaussian smearing of 0.2 eV. Each energy had a search for lower electronic states. rev-vdW-DF2's also tested for a magnet, and the other methods have spin only where it found one. Free molecules and solids were relaxed in rev-vdW-DF2 too, in cells and meshes of their own, and each method has one cutoff for them and the slab. Atoms count as bonded within 1.22 times the sum of their covalent radii plus 0.1 Å, and hollows of different stacking aren't told apart. Wavenumbers are with the slab held still, so by the reduced mass the stretch of a bond to one of its atoms is too low, by up to about half where that atom is much the lighter.", "search": "The learned potential PET-MAD relaxed 112 starts, which were made by docking it at random sites. It then tried 96 changes to the lowest. Another learned potential relaxed 144 more starts. DFT relaxed 4 of the proposed structures.", "known_errors": ["Against 9 binding energies of H, O and small molecules on Ru, Rh and Ir, derived from measurements, the mean absolute error was 0.33 eV (29% of the mean size) in rev-vdW-DF2, 0.49 (43%) in r²SCAN+rVV10, 0.33 (29%) in optB88-vdW and 0.29 (25%) in RPBE. In rev-vdW-DF2, all of them were too strong. RPBE's error is mostly that of NH₃ and two alkanes, which it binds too weakly or not at all. In rev-vdW-DF2, 7 differences between them of over 0.2 eV (0.61 on average) were 25% off, and 100% had the right sign. So rev-vdW-DF2 missed our pass mark (0.2 eV and 25%, with differences under 50% off and 85% right in sign). Trends between faces are barely tested. No measured case had a halogen, a precursor or a large ligand, or was on Mo or a compound.", "A random 75 early fragments were searched again, about three times as hard and from another seed. In rev-vdW-DF2 that found a state over 0.1 eV lower (3% of a mean formation energy) in 6 of them, by at most 0.8 eV. The larger ones among them had had about 50 to 65 starts on PET-MAD, where later ones have 112."], "first_starts_that_became_something_else_on_PET-MAD": {"cyclo[CH(NC(CH2)(NC(CH2)(CH3)))CH2CH2]*": 10, "CH3C(CH2)NC(CH2)N* + CH2CHCH2*": 4, "cyclo[C(CH2)N(C(CH2)(CH3))CH2CH(CH2)N]*": 4, "cyclo[C(NC(CH2)(CH3))CH2CH2CH(CH2)N]*": 4, "others": 13}, "formation_energy_eV": {"reaction": "8 CH4(g) + 2 NH3(g) → CH3C(CH2)NC(CH2)NCH(CH2)CH2* + 13 H2(g)", "rev-vdW-DF2": 5.93, "r²SCAN+rVV10": 6.59, "optB88-vdW": 5.85, "RPBE": 9.34, "range": "3.49 eV, 50% of their mean size (0.74 eV without RPBE)", "signs": "agree"}, "in_rev-vdW-DF2": {"bonded": "C to 1 Si (×2); N to 1 Si (×2); C to 1 Ni (×2)", "bonds_to_the_slab_Å": {"C1–Si(s)": [2.01], "N9–Si(s)": [1.83], "C11–Ni(s)": [2.24], "N14–Si(s)": [1.81], "C17–Si(s)": [1.92], "C20–Ni(s)": [2.02]}, "own_bonds_Å": {"C1–C4": 1.46, "C4–C5": 1.49, "C4–N9": 1.32, "N9–C10": 1.46, "C10–C11": 1.39, "C10–N14": 1.36, "N14–C15": 1.49, "C15–C17": 1.54, "C15–C20": 1.53}, "bader_charge_e": -2.37, "bader_charges_e": {"C1": -0.53, "C4": 0.57, "C5": 0.02, "N9": -1.43, "C10": 0.71, "C11": -0.12, "N14": -1.4, "C15": 0.33, "C17": -0.64, "C20": -0.2}, "work_function_eV": {"clean": 5.02, "with_it": 4.1}, "d_band_centre_of_the_bonded_atoms_when_clean_eV": -1.77, "largest_move_of_a_slab_atom_Å": 0.39, "poses_and_their_eV_above_it_on_the_structures_mesh": [["C to 1 Si (×2); N to 1 Si (×2); C to 1 Ni (×2)", 0.0], ["C to 1 Si (×2); N to 1 Si (×2); C to 2 Ni", 0.36], ["C to 1 Si (×2); C to 1 Ni (×2); N to 1 Si (×2); C to 2 Ni", 0.78]], "structure_Å": "C1 0.00 0.00 1.82; H2 -0.54 0.94 1.60; H3 0.77 0.17 2.59; C4 -0.94 -1.06 2.20; C5 -0.60 -1.99 3.32; H6 0.13 -2.73 2.93; H7 -0.12 -1.45 4.14; H8 -1.48 -2.55 3.68; N9 -2.06 -1.19 1.51; C10 -3.18 -2.04 1.86; C11 -4.33 -1.35 2.25; H12 -4.21 -0.35 2.66; H13 -5.21 -1.90 2.56; N14 -3.03 -3.37 1.62; C15 -3.83 -4.42 2.29; H16 -3.77 -4.20 3.38; C17 -5.33 -4.49 1.92; H18 -5.71 -5.46 2.28; H19 -5.90 -3.73 2.48; C20 -3.11 -5.74 2.00; H21 -3.73 -6.59 2.32; H22 -2.15 -5.78 2.54; Si(s) 0.90 -0.36 0.06; Si(s) -2.53 -0.49 -0.12; Ni(s) -4.78 -0.81 0.12; Si(s) -2.44 -4.04 0.04; Si(s) -5.95 -4.32 0.11; Ni(s) -2.58 -6.26 0.11"}, "run_times": ["a search for a fragment's poses with the learned potential PET-MAD (142 atoms): 2,394 s on 16 vCPUs (Intel Xeon).", "relaxations with a learned potential, and not DFT (142 atoms): 39 s on one shared H100.", "rev-vdW-DF2 relaxation of a slab, 5 runs (120 to 142 atoms): 128 to 573 s each on 16 vCPUs (AMD EPYC, Intel Xeon).", "rev-vdW-DF2 single point on a slab, with a search for lower electronic states, 2 runs (120 atoms): 95 to 746 s each on 16 vCPUs (Intel Xeon).", "r²SCAN+rVV10 single point on a slab, with a search for lower electronic states, 2 runs (120 to 142 atoms): 472 to 1,077 s each on 16 vCPUs (Intel Xeon).", "optB88-vdW single point on a slab, with a search for lower electronic states, 2 runs (120 to 142 atoms): 105 to 124 s each on 16 vCPUs (AMD EPYC).", "RPBE single point on a slab, with a search for lower electronic states, 2 runs (120 to 142 atoms): 88 to 119 s each on 16 vCPUs (Intel Xeon).", "a run of the DFT code that needed more memory (142 atoms): 427 s on 16 vCPUs (AMD EPYC).", "rev-vdW-DF2 single point on a slab, with a search for lower electronic states (142 atoms): 372 s on 32 vCPUs (AMD EPYC).", "rev-vdW-DF2 force constants of an adsorbate by finite differences in the DFT code, 4 runs (142 atoms): 944 to 3,551 s each on 16 vCPUs (AMD EPYC, Intel Xeon)."]}